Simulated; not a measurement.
{"formula": "Ba3NiTa2O9", "space_group": "P-3m1", "property": "the electronic and static permittivities, Born charges and optical vibrations at Γ", "method": {"name": "the dielectric response, starting from the crystal as relaxed in RPBE", "program": "our DFT code", "run_in": "RPBE", "as_run": ["Our DFT code calculated the response to a field and the vibrations at Γ by perturbation theory in RPBE, for the relaxed crystal, in its magnetic order and averaged over that order's domains."], "by_quantity": ["birefringence: RPBE, of the electrons alone, at long wavelengths; in size", "refractive index: RPBE, of the electrons alone, at long wavelengths"], "in_general": "Perturbation theory gives the electronic permittivity and, except in most magnets, the Born charges. Where it can't take the ground state's functional, another stands in. Harmonic vibrations give the ions' part. Against measurements, r²SCAN's electronic permittivity was typically 5% off (HSE06's 2%), at worst 31% high or 66% low, and the top frequency 3%. Across 120 crystals, r²SCAN's static permittivity was typically 4% off below 20, and 21% above. Our DFT code gives the electrons' response and force constants. A repeat uses VASP. Our own scripts take slopes where runs give only forces or Berry phases, impose symmetry and sum rules, find the modes, and apply Gonze and Lee's formulas."}, "notes": ["Our DFT code calculated the response to a field and the vibrations at Γ by perturbation theory in RPBE, for the relaxed crystal, in its magnetic order and averaged over that order's domains."], "structure": {"cell": {"a": 5.857, "c": 7.206}, "sites": [["Ba", "1a", 0, 0, 0], ["Ba", "2d", "1/3", "2/3", 0.338], ["Ni", "1b", 0, 0, 0.5], ["Ta", "2d", "1/3", "2/3", 0.8235], ["O", "3e", 0.5, 0, 0], ["O", "6i", 0.1722, 0.8278, 0.6762]], "relaxed_in": "RPBE", "starting_structure": "a measured one from the Crystallography Open Database"}, "values": {"electronic_permittivity": 5.27, "static_permittivity": 39.8, "refractive_index": 2.296, "birefringence": 0.011, "lowest_optical_vibration_at_Γ_in_cm⁻¹": 84, "highest_vibration_at_Γ_without_the_longitudinal_shift_in_cm⁻¹": 754, "highest_vibration_at_Γ_with_the_longitudinal_shift_in_cm⁻¹": 754}, "notes_on_the_results": {"notes": ["Electronic permittivity ε∞, with the ions held: 5.29 in the plane of a and b and 5.24 along c, with a mean of 5.27. Well below the gap and above the vibrations, the mean gives a refractive index of 2.296, and the birefringence is 0.011, with the lower index for a field along c.", "Born charges in e, as means over directions: Ba1 +2.81 (principal values +2.45, +2.99 and +2.99), Ba2 +2.84, Ni +2.51, Ta +6.92, O1 −3.07 (principal values −5.44, −1.90 and −1.86), O2 −2.61 (principal values −4.16, −1.84 and −1.82).", "Static permittivity, with the ions free and the cell held: 43.5 in the plane of a and b and 32.5 along c, with a mean of 39.8. Of the 34.5 that the ions add to the mean, 13.7 comes from the vibration at 190 cm⁻¹ (kinetic energy 67% O and 29% Ta), 4.32 from that at 113 cm⁻¹ (63% Ba, 15% Ta and 13% O) and 4.20 from that at 135 cm⁻¹ (68% O and 27% Ni). The lowest vibration that adds 0.1 or more is at 84 cm⁻¹ (90% Ba), and adds 0.20. The polar vibrations' mean frequency, weighted by what each adds and taken over inverse squares, is 155 cm⁻¹.", "Optical vibrations at Γ, without the longitudinal shift, run from 84 to 754 cm⁻¹, and number 42. The lowest one's kinetic energy is 90% Ba, and the highest one's 100% O. With the field that a long polar wave brings, the highest frequency in any direction is 754 cm⁻¹."]}, "run_times": {"this_calculation": ["Our DFT code, RPBE DFPT Γ-point phonons, permittivity and Born charges with their ground state (30 atoms, 36 k-points, 144-point k-mesh for the field's response in a reduced basis, spin-polarised): 51 min on 16 vCPUs (AMD EPYC)."]}}